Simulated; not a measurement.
{"formula": "BaIr2BP", "space_group": "I4mm", "property": "Mössbauer parameters", "of": {"nucleus": "193Ir"}, "method": {"name": "r²SCAN", "program": "dft", "known_error": "These runs use's own PAW data, which differ from the ground state's."}, "notes": ["Spin–orbit coupling is left out, which can move the gradients at and beside Ir. In our tests it moved some heavy elements' by next to nothing, and Bi's in Bi₂Se₃ by over half."], "values": {"sites": {"Ir": {"isomer_shift_mm_per_s": -0.11, "quadrupole_splitting_mm_per_s": 2.57, "Vzz_1e21_V_per_m2": 15.2, "asymmetry": 0.8, "Vzz_axis": "along c"}}}, "structure": {"cell": {"a": 3.941, "c": 12.062}, "sites": [["Ba", "2a", 0, 0, 0], ["Ir", "4b", 0, 0.5, 0.2475], ["B", "2a", 0, 0, 0.6781], ["P", "2a", 0, 0, 0.3515]], "relaxed_in": "r²SCAN", "starting_structure": "a calculated one from the Open Quantum Materials Database"}, "ground_state": {"method": "r²SCAN", "program": "dft", "energy_above_hull_meV_per_atom": 0, "magnetic_order": "none"}, "notes_on_the_results": {"notes": ["The parameters are for atoms at rest. Velocities are for the γ ray of 73 keV. The splitting has the sign of eQVzz, for the ground level's tabulated quadrupole moment Q of +751 mb (Stone, IAEA, INDC(NDS)-0833, 2021).", "By Löwdin's projections in the DFT code, Ir's d orbitals hold 7.94 electrons, and dxy + dx²−y² − (dxz + dyz)/2 − dz² is −0.29, with z along the axis of Vzz. These counts move charge from anions to cations, so they compare only between sites with like neighbours, and to about 0.03 electron. A positive imbalance makes Vzz more positive, but uneven p orbitals, which aren't counted, often outweigh it.", "The isomer shift is against Ir metal, from the density at the nucleus by a straight line that is fitted to the measured shifts of 7 sites. So few sites make the known error itself unsure, and five of them are complex ions, which we calculated in salts of our own choice."]}, "run_times": {"this_property": ["r²SCAN single point with electric field gradients (5 atoms, 4,608 k-points): 1.8 min on 4 vCPUs (Intel Xeon).", "r²SCAN single point with electric field gradients on a coarser k-mesh as a check (5 atoms, 2,048 k-points): 19 s on 4 vCPUs (Intel Xeon).", "r²SCAN single point (5 atoms, 972 k-points): 16 s on 4 vCPUs (AMD EPYC).", "Together these used 9.3 vCPU-minutes."]}}